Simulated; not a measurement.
{"fragment": "CCCH2CH2CH(C)O", "formula": "C6H5O", "face": "Ir(100)", "about": "Part of a network of reactions for the thermal atomic layer deposition of Ir on itself. The slab was cut from the crystal at rev-vdW-DF2's lattice (a = 3.859 Å), and is 7.7 Å thick, with its lowest 60% of atoms held. In rev-vdW-DF2 its surface energy is 22% above that of the lowest face that was tried, (111). In rev-vdW-DF2's tests of this slab with Cl, CO and an adatom, a finer k-mesh than the energies' moved an energy of adsorption by up to 0.009 eV (0.5%), a wider cell (where the site was the same) by 0.02 eV (0.9%), and more held layers by 0.06 eV (3.3%), where the percentages are of those energies' mean size. This face is as it was cut. A real clean Ir(100) takes on a denser, nearly hexagonal top layer, which many adsorbates undo, and which wasn't calculated.", "method": "Plane-wave PAW DFT. rev-vdW-DF2 made the structures and vibrations, from starts that learned potentials proposed, and r²SCAN+rVV10, optB88-vdW and RPBE are single points on those structures. optB88-vdW is close kin to rev-vdW-DF2, so their agreement shows little, and RPBE has no dispersion, so it binds large fragments too weakly. A star marks what is adsorbed. Each fragment is alone in its cell on a clean face, where a film that grows is crowded and rough. Energies are electronic, with no zero-point energy unless they say so. The slab is Ir80, with its lowest 48 atoms held, in a cell of 1.19 nm² by 25 Å, with a dipole correction. Its k-mesh is 2×2 shifted for structures and 3×3 shifted for energies, which are extrapolated from a Gaussian smearing of 0.2 eV. Each energy had a search for lower electronic states. rev-vdW-DF2's also tested for a magnet, and the other methods have spin only where it found one. Free molecules and solids were relaxed in rev-vdW-DF2 too, in cells and meshes of their own, and each method has one cutoff for them and the slab. Atoms count as bonded within 1.22 times the sum of their covalent radii plus 0.1 Å, and hollows of different stacking aren't told apart. Wavenumbers are with the slab held still, so by the reduced mass the stretch of a bond to one of its atoms is too low, by up to about half where that atom is much the lighter.", "search": "The learned potential PET-MAD relaxed 112 starts, which were made by docking it at random sites. It then tried 96 changes to the lowest. Another learned potential relaxed 144 more starts. DFT relaxed 5 of the proposed structures.", "known_errors": ["Against 9 binding energies of H, O and small molecules on Ru, Rh and Ir, derived from measurements, the mean absolute error was 0.33 eV (29% of the mean size) in rev-vdW-DF2, 0.49 (43%) in r²SCAN+rVV10, 0.33 (29%) in optB88-vdW and 0.29 (25%) in RPBE. In rev-vdW-DF2, all of them were too strong. RPBE's error is mostly that of NH₃ and two alkanes, which it binds too weakly or not at all. In rev-vdW-DF2, 7 differences between them of over 0.2 eV (0.61 on average) were 25% off, and 100% had the right sign. So rev-vdW-DF2 missed our pass mark (0.2 eV and 25%, with differences under 50% off and 85% right in sign). Trends between faces are barely tested. No measured case had a halogen, a precursor or a large ligand, or was on Mo or a compound.", "A random 75 early fragments were searched again, about three times as hard and from another seed. In rev-vdW-DF2 that found a state over 0.1 eV lower (3% of a mean formation energy) in 6 of them, by at most 0.8 eV. The larger ones among them had had about 50 to 65 starts on PET-MAD, where later ones have 112."], "first_starts_that_became_something_else_on_PET-MAD": {"cyclo[CCH(CH2CH2CC)O]*": 15, "cyclo[CCCCH(O)CH2CH2]*": 9, "CCCH2CH2C(C)O* + H*": 8, "cyclo[C(C)CCH(O)CH2CH2]*": 2, "others": 6}, "formation_energy_eV": {"reaction": "6 CH4(g) + H2O(g) → CCCH2CH2CH(C)O* + 10.5 H2(g)", "rev-vdW-DF2": 5.38, "r²SCAN+rVV10": 5.92, "optB88-vdW": 5.54, "RPBE": 7.76, "range": "2.38 eV, 39% of their mean size (0.54 eV without RPBE)", "signs": "agree"}, "in_rev-vdW-DF2": {"bonded": "C to 3 Ir; C to 2 Ir; C to 4 Ir; O to 1 Ir", "bonds_to_the_slab_Å": {"C1–Ir(s)": [2.0, 2.02, 2.48], "C2–Ir(s)": [2.1, 2.13], "C11–Ir(s)": [2.11, 2.14, 2.19, 2.21], "O12–Ir(s)": [2.0]}, "own_bonds_Å": {"C1–C2": 1.41, "C2–C3": 1.5, "C3–C6": 1.55, "C6–C9": 1.54, "C9–C11": 1.52, "C9–O12": 1.44}, "bader_charge_e": -1.09, "bader_charges_e": {"C1": -0.32, "C2": -0.22, "C3": 0.08, "C6": 0.04, "C9": 0.49, "C11": -0.45, "O12": -0.86}, "work_function_eV": {"clean": 5.81, "with_it": 5.13}, "d_band_centre_of_the_bonded_atoms_when_clean_eV": -2.02, "largest_move_of_a_slab_atom_Å": 0.16, "wavenumbers_cm-1": "126 152 188 216 249 295 362 366 378 393 463 488 551 612 664 785 842 875 912 978 999 1062 1145 1176 1220 1253 1288 1298 1330 1404 1415 2877 2942 2946 2985 2993", "poses_and_their_eV_above_it_on_the_structures_mesh": [["C to 3 Ir; C to 2 Ir; C to 4 Ir; O to 1 Ir", 0.0], ["C to 3 Ir; C to 2 Ir (×2); O to 2 Ir", 0.06], ["C to 2 Ir (×3); O to 2 Ir", 0.1], ["C to 4 Ir; C to 2 Ir (×2); O to 2 Ir", 0.25]], "structure_Å": "C1 0.00 0.00 1.17; C2 -0.08 1.34 1.61; C3 -0.22 1.99 2.95; H4 0.19 1.32 3.72; H5 0.38 2.91 2.96; C6 -1.68 2.36 3.33; H7 -2.33 1.47 3.29; H8 -1.66 2.72 4.37; C9 -2.32 3.47 2.47; H10 -3.15 3.92 3.04; C11 -2.78 3.07 1.07; O12 -1.36 4.49 2.15; Ir(s) -1.39 -0.97 0.07; Ir(s) 1.35 -1.00 0.09; Ir(s) 1.31 1.78 0.06; Ir(s) -1.43 1.77 0.06; Ir(s) -1.39 4.52 0.16; Ir(s) -4.10 1.77 0.05; Ir(s) -4.13 4.45 0.04"}, "run_times": ["a search for a fragment's poses with the learned potential PET-MAD (92 atoms): 794 s on 16 vCPUs (Intel Xeon).", "relaxations with a learned potential, and not DFT (92 atoms): 38 s on one shared H100.", "rev-vdW-DF2 relaxation of a slab, 6 runs (80 to 92 atoms): 58 to 281 s each on 16 vCPUs (AMD EPYC, Intel Xeon).", "rev-vdW-DF2 single point on a slab, with a search for lower electronic states, 4 runs (80 to 92 atoms): 29 to 648 s each on 16 vCPUs (AMD EPYC, Intel Xeon).", "r²SCAN+rVV10 single point on a slab, with a search for lower electronic states, 2 runs (80 to 92 atoms): 193 to 252 s each on 16 vCPUs (AMD EPYC).", "optB88-vdW single point on a slab, with a search for lower electronic states, 2 runs (80 to 92 atoms): 49 to 139 s each on 16 vCPUs (AMD EPYC, Intel Xeon).", "RPBE single point on a slab, with a search for lower electronic states, 2 runs (80 to 92 atoms): 56 to 96 s each on 16 vCPUs (AMD EPYC, Intel Xeon).", "rev-vdW-DF2 force constants of an adsorbate by finite differences in the DFT code, 2 runs (92 atoms): 891 to 944 s each on 16 vCPUs (AMD EPYC)."]}